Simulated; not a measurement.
{"material": "amorphous Ti₀.₇Sc₀.₃O₁.₅₉N₀.₁₈ on monolayer MoS₂", "family": "amorphous insulators on monolayer channels", "design": {"channel": "MoS2", "host": "Ti", "guest": "Sc", "share": 0.3, "nitrogen": 0.1}, "what": "one cell of amorphous Ti₀.₇Sc₀.₃O₁.₅₉N₀.₁₈", "formula": "Sc11Ti26N7O58", "method": "Quenched from the melt with the learned potential PET-MAD, which also gave the vibrations, and relaxed with its cell in r²SCAN (our DFT code). The gap with vibrations is from one snapshot, so its difference from the gap at rest is noisy. A gap is at Γ. It passes over one filled level for every 20 anions, and up to as many empty ones that are spread over fewer than ten atoms. Our DFT code is version 0.2.0, and VASP is version 6.6.1, in our patched build r10. PET-MAD gives forces in two ways, as the gradient of its energy and by a quicker direct prediction, which needn't agree with it. This cell was quenched with the gradient, and the glasses in the method's own check against measurements with the direct forces. The optical permittivity is from r²SCAN in VASP.", "check_against_measurements": {"summary": "This method failed its check, against 20 barriers for holes by photoemission on MoS₂ and WS₂ of one or more layers. A change of insulator was 1.31 eV off (root mean square), where 0.5 was allowed and predicting no change gives 1.28. The values were 1.0 eV off, and the worst, one each of TiO₂ and ZnO, 2.5 eV. Three changes of channel on silica were 0.95 eV off, against 0.57. Six conduction edges by internal photoemission were from 0.4 eV too low to 1.4 eV too high. These figures are from before hydrogen was tethered to the anions in the melt. The channel's gap, which the barrier for electrons subtracts, is unchecked, as are the density, the permittivity and the bonds.", "properties": {}}, "caveats": ["By our own rule, a cell is partly crystallised if its cations' strongest Bragg peak is over half a perfect crystal's. Glassy ones have 0.15 to 0.4 of it, and some lie between.", "The hybrid's gaps of these glasses can miss those of real films by about 2 eV either way. Silica's is 9.9 eV against a measured 8.9 (Afanas'ev and Stesmans, 2000)."], "quench_ps": 13.8, "partly_crystallised": false, "density_g_cm3": 3.703, "optical_permittivity_zz": 5.256, "gap_ev": {"r2scan": 3.038, "hse06": 4.13, "dielectric_dependent_pbe0": 4.351, "dielectric_dependent_pbe0_with_vibrations": 3.97}, "cations": {"Sc": {"anions_around": 5.818, "median_bond_angstrom": 2.133}, "Ti": {"anions_around": 5.423, "median_bond_angstrom": 1.945}}, "largest_force_left_ev_angstrom": 0.035, "structure_from_learned_potential": {"lattice_angstrom": [[10.765, 0.0, 0.0], [0.0, 10.765, 0.0], [0.0, 0.0, 10.765]], "sites_fractional": [["O", 0.5672, 0.6723, 0.0864], ["O", 0.6474, 0.9597, 0.4908], ["O", 0.8904, 0.7672, 0.7862], ["O", 0.0964, 0.1766, 0.314], ["Ti", 0.7162, 0.3969, 0.8706], ["Ti", 0.6766, 0.0559, 0.0805], ["N", 0.2431, 0.5423, 0.3947], ["Ti", 0.5189, 0.2343, 0.7394], ["O", 0.7074, 0.5788, 0.4567], ["O", 0.908, 0.3579, 0.2836], ["Sc", 0.8492, 0.4306, 0.1193], ["O", 0.6885, 0.7003, 0.8855], ["Ti", 0.2022, 0.8776, 0.1957], ["O", 0.1414, 0.7556, 0.5793], ["O", 0.4918, 0.0686, 0.6882], ["Sc", 0.1738, 0.2924, 0.1982], ["Sc", 0.2699, 0.7101, 0.7306], ["Ti", 0.388, 0.4654, 0.725], ["N", 0.3921, 0.5983, 0.8316], ["Ti", 0.9519, 0.5889, 0.8242], ["O", 0.4024, 0.0445, 0.4421], ["Ti", 0.1895, 0.2191, 0.6227], ["Ti", 0.9154, 0.3777, 0.6398], ["Sc", 0.9246, 0.777, 0.2407], ["O", 0.6869, 0.4842, 0.0148], ["O", 0.0232, 0.6318, 0.3518], ["O", 0.0571, 0.1875, 0.0525], ["O", 0.8798, 0.0905, 0.436], ["N", 0.429, 0.8391, 0.977], ["N", 0.2419, 0.9101, 0.7449], ["Ti", 0.0037, 0.0287, 0.0527], ["N", 0.6461, 0.222, 0.8582], ["O", 0.9757, 0.9223, 0.5969], ["Sc", 0.4274, 0.1326, 0.2625], ["N", 0.8065, 0.4799, 0.7408], ["O", 0.3832, 0.3123, 0.8294], ["O", 0.1704, 0.9627, 0.0398], ["O", 0.7684, 0.9934, 0.7045], ["O", 0.166, 0.9104, 0.3646], ["N", 0.3073, 0.7257, 0.2241], ["Ti", 0.0497, 0.0492, 0.3914], ["Ti", 0.7815, 0.1153, 0.8256], ["Sc", 0.5573, 0.4887, 0.1648], ["Sc", 0.2713, 0.9175, 0.5273], ["O", 0.3761, 0.7618, 0.5141], ["O", 0.0375, 0.4398, 0.8025], ["O", 0.807, 0.3561, 0.5072], ["Ti", 0.1562, 0.6054, 0.2356], ["O", 0.5697, 0.4255, 0.7599], ["Ti", 0.4691, 0.8261, 0.1538], ["Ti", 0.481, 0.9554, 0.8499], ["O", 0.0288, 0.9761, 0.864], ["O", 0.8343, 0.8347, 0.3953], ["O", 0.9718, 0.534, 0.563], ["O", 0.8415, 0.0654, 0.9786], ["O", 0.7823, 0.1353, 0.196], ["O", 0.1263, 0.466, 0.1492], ["O", 0.7273, 0.7725, 0.6134], ["Ti", 0.3599, 0.4162, 0.4369], ["Sc", 0.6505, 0.4514, 0.5868], ["O", 0.5326, 0.7542, 0.3125], ["O", 0.3739, 0.0826, 0.9053], ["O", 0.2365, 0.5384, 0.6477], ["Sc", 0.8685, 0.5138, 0.3929], ["O", 0.9033, 0.5855, 0.9827], ["O", 0.3326, 0.3053, 0.5878], ["Ti", 0.211, 0.0221, 0.8677], ["O", 0.4653, 0.4992, 0.5648], ["Sc", 0.0184, 0.2776, 0.8837], ["Ti", 0.3916, 0.6705, 0.3709], ["O", 0.8134, 0.6067, 0.2092], ["O", 0.1001, 0.6936, 0.8108], ["O", 0.1626, 0.1768, 0.7906], ["O", 0.8563, 0.3284, 0.9639], ["O", 0.6398, 0.9808, 0.9085], ["O", 0.5305, 0.8129, 0.7607], ["Ti", 0.5475, 0.0918, 0.5108], ["O", 0.1602, 0.0783, 0.5317], ["O", 0.826, 0.8184, 0.0844], ["Ti", 0.1264, 0.5978, 0.5244], ["O", 0.5417, 0.1615, 0.0972], ["Ti", 0.4197, 0.2494, 0.0004], ["O", 0.6877, 0.3701, 0.2319], ["O", 0.0016, 0.9656, 0.2134], ["O", 0.0878, 0.7433, 0.1511], ["O", 0.4404, 0.4005, 0.0618], ["O", 0.4682, 0.5092, 0.3298], ["Ti", 0.7638, 0.2449, 0.3177], ["Ti", 0.7204, 0.8267, 0.7623], ["Ti", 0.038, 0.8513, 0.7421], ["Ti", 0.5084, 0.7005, 0.9084], ["O", 0.3034, 0.2002, 0.1081], ["Sc", 0.6674, 0.7591, 0.4379], ["O", 0.0696, 0.3142, 0.5742], ["O", 0.3307, 0.2896, 0.3261], ["O", 0.593, 0.2566, 0.5872], ["O", 0.3616, 0.959, 0.2017], ["O", 0.8951, 0.2227, 0.7461], ["Ti", 0.8261, 0.956, 0.5261], ["O", 0.5948, 0.1766, 0.3617], ["Ti", 0.7553, 0.6768, 0.0473], ["O", 0.6091, 0.9332, 0.1645]]}, "structure_after_r2scan": {"lattice_angstrom": [[10.968, -0.274, -0.25], [-0.274, 10.618, 0.027], [-0.25, 0.027, 10.66]], "sites_fractional": [["O", 0.583, 0.6811, 0.0914], ["O", 0.6566, 0.951, 0.4993], ["O", 0.8806, 0.7407, 0.7441], ["O", 0.0987, 0.1924, 0.3173], ["Ti", 0.7133, 0.4035, 0.869], ["Ti", 0.6689, 0.068, 0.0786], ["N", 0.2385, 0.5374, 0.3967], ["Ti", 0.5168, 0.242, 0.7363], ["O", 0.7114, 0.5738, 0.4245], ["O", 0.9129, 0.3643, 0.286], ["Sc", 0.8494, 0.4326, 0.1183], ["O", 0.6908, 0.702, 0.884], ["Ti", 0.2152, 0.8758, 0.2004], ["O", 0.1365, 0.7676, 0.596], ["O", 0.5068, 0.0683, 0.6913], ["Sc", 0.1807, 0.2919, 0.1876], ["Sc", 0.2612, 0.7101, 0.7576], ["Ti", 0.391, 0.4711, 0.7215], ["N", 0.3921, 0.5959, 0.8407], ["Ti", 0.9527, 0.5733, 0.8194], ["O", 0.4109, 0.0455, 0.4458], ["Ti", 0.1805, 0.221, 0.6326], ["Ti", 0.9066, 0.3648, 0.6395], ["Sc", 0.9356, 0.7837, 0.2506], ["O", 0.6889, 0.4882, 0.0176], ["O", 0.0304, 0.638, 0.3583], ["O", 0.057, 0.1768, 0.0543], ["O", 0.8848, 0.1041, 0.4262], ["N", 0.4301, 0.8338, 0.9789], ["N", 0.2771, 0.9178, 0.7573], ["Ti", 0.0007, 0.0122, 0.0515], ["N", 0.6427, 0.2312, 0.857], ["O", 0.9801, 0.9425, 0.5955], ["Sc", 0.4333, 0.1374, 0.2635], ["N", 0.8053, 0.4757, 0.732], ["O", 0.3874, 0.3154, 0.8273], ["O", 0.1714, 0.9638, 0.0488], ["O", 0.7687, 0.9616, 0.7065], ["O", 0.1715, 0.9201, 0.361], ["N", 0.3075, 0.7213, 0.2235], ["Ti", 0.054, 0.0587, 0.3888], ["Ti", 0.7552, 0.0962, 0.8201], ["Sc", 0.5707, 0.4993, 0.179], ["Sc", 0.2753, 0.9215, 0.5341], ["O", 0.3613, 0.7645, 0.5096], ["O", 0.0264, 0.4209, 0.8039], ["O", 0.7993, 0.356, 0.5004], ["Ti", 0.1553, 0.6042, 0.237], ["O", 0.569, 0.4367, 0.7546], ["Ti", 0.4773, 0.8282, 0.1582], ["Ti", 0.458, 0.9523, 0.8419], ["O", 0.0348, 0.9515, 0.8631], ["O", 0.8409, 0.8364, 0.4069], ["O", 0.982, 0.5281, 0.5665], ["O", 0.8548, 0.0762, 0.9567], ["O", 0.7866, 0.1494, 0.1836], ["O", 0.125, 0.4659, 0.1447], ["O", 0.6646, 0.6928, 0.6139], ["Ti", 0.3554, 0.4137, 0.4362], ["Sc", 0.6514, 0.4738, 0.5805], ["O", 0.5305, 0.7544, 0.3187], ["O", 0.3775, 0.0857, 0.9102], ["O", 0.2364, 0.5479, 0.6524], ["Sc", 0.8751, 0.5141, 0.3934], ["O", 0.9013, 0.5897, 0.9761], ["O", 0.3189, 0.3185, 0.5932], ["Ti", 0.2135, 0.0217, 0.8744], ["O", 0.4605, 0.512, 0.5604], ["Sc", 0.9914, 0.2512, 0.8868], ["Ti", 0.3883, 0.6675, 0.3759], ["O", 0.826, 0.6159, 0.2055], ["O", 0.0926, 0.6917, 0.8203], ["O", 0.1529, 0.1707, 0.7993], ["O", 0.8534, 0.3358, 0.963], ["O", 0.6304, 0.9966, 0.9143], ["O", 0.5286, 0.8123, 0.7645], ["Ti", 0.5578, 0.0906, 0.5121], ["O", 0.1717, 0.0825, 0.5331], ["O", 0.8503, 0.8297, 0.0764], ["Ti", 0.1286, 0.6058, 0.5267], ["O", 0.5408, 0.1689, 0.1032], ["Ti", 0.4241, 0.2586, 0.0014], ["O", 0.6939, 0.3747, 0.2359], ["O", 0.9942, 0.9768, 0.2206], ["O", 0.088, 0.7491, 0.1584], ["O", 0.4503, 0.4093, 0.0688], ["O", 0.4611, 0.5081, 0.3282], ["Ti", 0.772, 0.2483, 0.3183], ["Ti", 0.7002, 0.7952, 0.7383], ["Ti", 0.0196, 0.837, 0.733], ["Ti", 0.5134, 0.7002, 0.9157], ["O", 0.306, 0.2028, 0.1021], ["Sc", 0.6732, 0.7544, 0.435], ["O", 0.0525, 0.2965, 0.5787], ["O", 0.3328, 0.2822, 0.3262], ["O", 0.5794, 0.2665, 0.5789], ["O", 0.3761, 0.959, 0.2028], ["O", 0.8683, 0.2104, 0.7351], ["Ti", 0.8332, 0.9716, 0.5205], ["O", 0.6074, 0.1677, 0.3618], ["Ti", 0.7705, 0.6833, 0.0452], ["O", 0.6171, 0.9366, 0.1678]]}, "run_times": ["r²SCAN and HSE06 on the channel in our DFT code, 2 runs (3 to 12 atoms): 8 to 30 s each on 16 vCPUs (AMD EPYC, Intel Xeon).", "melt and quench of the film with PET-MAD, 16 runs (130 atoms): 1,699 to 2,487 s each on 4 vCPUs (AMD EPYC).", "relaxation of the sheet on the film with PET-MAD and D3, 16 runs (166 atoms): 475 to 849 s each on 4 vCPUs (AMD EPYC).", "r²SCAN+rVV10 relaxation of the stack in our DFT code, 16 runs (166 atoms): 68 to 219 s each on 16 vCPUs (AMD EPYC, Intel Xeon).", "melt, quench and vibrations of the glass with PET-MAD, on its energy's gradient, 6 runs (102 atoms): 2,714 to 4,070 s each on 4 vCPUs (AMD EPYC).", "r²SCAN relaxation of the glass in our DFT code, 6 runs (102 atoms): 186 to 456 s each on 16 vCPUs (AMD EPYC, Intel Xeon).", "levels of the glass in our DFT code, once with HSE06 and twice with dielectric-dependent PBE0, 6 runs (102 atoms): 297 to 1,147 s each on 16 vCPUs (AMD EPYC, Intel Xeon)."]}